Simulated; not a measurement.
{"formula": "RbAuBr2Cl2", "space_group": "C2/c", "property": "refractive index and optical absorption", "method": {"name": "r²SCAN+rVV10 by independent particles, moved to HSE06's gap, without excitons, local fields, phonons or spin–orbit coupling", "program": "dft", "known_error": "In our tests on 54 crystals with direct gaps over 1.2 eV, it missed the refractive index measured below the gap by 3% on average, while Abbe numbers were about a quarter too high, and absorption near the edge was often only half the measured."}, "notes": ["If p, d or f levels of Au form a band edge, spin–orbit coupling mixes them, which can brighten a weak or forbidden transition, though not one that parity forbids, and can shrink the spread between polarisations.", "The onsets share the error of HSE06's gap. In our one test on a compound with trivalent Cu, Ag or Au, the mixed-valent AgO, HSE06's gap was a few tenths of an eV narrower than the measured one, though it often overstates other metals' gaps between d levels.", "Coordinates of k are in the reciprocal axes of the conventional cell.", "The remaining notes are on the crystal's structure and ground state.", "In our tests on compounds of Rh, Ir, Pd, Pt or Au with oxygen or a halogen, the gap in r²SCAN+rVV10 was typically 30 to 50% narrower than HSE06's, which may itself be too wide."], "values": {"refractive_index_at_long_wavelengths": 2.14, "electronic_permittivity": 4.57, "refractive_index_at_589_nm": 2.45, "refractive_index_at_589_nm_by_polarisation": {"nearly perpendicular to the bc plane": 2.23, "at 8° from c": 2.4, "along b": 2.7}, "birefringence_at_long_wavelengths": 0.176, "birefringence_at_589_nm": 0.467, "abbe_number": null, "onset_of_direct_absorption_at_1_per_μm_eV": 2.49, "onset_above_band_gap_eV": 0.06, "onset_of_direct_absorption_at_10_per_μm_eV": 2.5, "direct_absorption_at_589_nm_per_μm": 0, "efficiency_of_an_ideal_solar_cell_0.5_μm_thick_by_direct_absorption_percent": 12.4}, "structure": {"cell": {"a": 12.636, "b": 5.881, "c": 9.867, "beta": 103}, "sites": [["Rb", "4e", 0, 0.22, 0.25], ["Au", "4c", 0.25, 0.25, 0], ["Br", "8f", 0.23, 0.0715, 0.6517], ["Cl", "8f", 0.0639, 0.2735, 0.9317]], "relaxed_in": "r²SCAN+rVV10", "starting_structure": "a calculated one, made by putting other elements into a structure from the Materials Project or the Crystallography Open Database and relaxing it with the learned potential PET-OMat"}, "ground_state": {"method": "r²SCAN+rVV10", "program": "dft", "energy_above_hull_meV_per_atom": 0, "magnetic_order": "none"}, "notes_on_the_results": {"notes": ["Every transition is moved up by 0.78 eV, which makes the least direct gap 2.49 eV, as in HSE06. The band gap in HSE06 is 2.43 eV, and without phonons nothing is absorbed between the two.", "The transition across r²SCAN+rVV10's least direct gap, at a point near k = (0.67, 0.4, −0.17), is weak: its Kane energy 2|p|²/m is 0.57 eV, as a mean over polarisations. The first transition at that point whose mean Kane energy is 1 eV or more lies 2.75 eV higher. But absorption is strong just above that gap, so the transition across the least direct gap doesn't describe the edge.", "Some polarisation reaches 1 per μm at 2.49 eV, and at 2.62 eV all of them do, a spread of 0.13 eV. The first polarisation lies along b and the last nearly perpendicular to the bc plane, 90° apart.", "Up to 9 eV, the mean ε₂, smoothed by 0.1 eV, has 5 peaks, of which the lowest in energy and the most prominent are 4.9 at 2.7 eV, 4.5 at 3.4 eV, 5.1 at 5.5 eV and 2.2 at 7.3 eV.", "The mean index rises by 0.6356 from 656 to 486 nm, for an Abbe number of 2.3, which doesn't count, since the crystal absorbs at or near those wavelengths.", "Sunlight (AM1.5G) offers 7.1 mA/cm² above the band gap of 2.43 eV, of which a film 500 nm thick on a mirror, with no reflection at its front, absorbs 6.4 by direct transitions. With only the radiative loss of a perfect absorber with that gap, a film's efficiency would be 12.4%.", "In hindsight, the test on AgO probably shows no error of HSE06's."]}, "run_times": {"this_property": ["HSE06 single point with band energies (12 atoms, 30 k-points, bands at 5 k-points): 33 s on 16 vCPUs (Intel Xeon).", "r²SCAN+rVV10 single point with independent-particle optics (12 atoms, 50 k-points, 119 bands, k·p interpolation between the k-points): 75 s on 4 vCPUs (Intel Xeon).", "r²SCAN+rVV10 single point with independent-particle optics (12 atoms, 50 k-points, 1 k-point for the optics, 23 empty bands): 47 s on 4 vCPUs (Intel Xeon).", "Together these used 17 vCPU-minutes."]}}